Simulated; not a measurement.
{"formula": "Ba4ZrTi3O12", "space_group": "I4mm", "property": "core-level binding energy in X-ray photoemission", "of": {"line": "Zr 3d5/2"}, "method": {"name": "HSE06 without the valence electrons' spin–orbit coupling, with a core electron taken out of one atom in a supercell of 80 atoms, and the valence electrons relaxed (ΔSCF)", "program": "dft", "known_error": "In our tests without moments, this calculation in HSE06 put 15 measured lines of elements past Ti too low by 0.4 to 2.8 eV, so only differences between one element's crystals should be set against measurements."}, "notes": ["The hole leaves the supercell charged. The DFT code adds 0.39 eV for its periodic images, with the electrons' permittivity of 5.0 to 5.4 that it gives in r²SCAN.", "Counted from the valence band's top, an energy tells as much of that top as of the atom's charge, and a spectrum that is counted from the Fermi level would lie higher.", "The energies are the calculation's own, with no measured line to set their scale. In the supercell, the DFT code's search for a lower state of the electrons was off. Satellites, vibrations and surfaces are left out.", "The remaining notes are on the crystal's structure and ground state.", "The gap in r²SCAN is typically 20 to 30% too narrow, by our tests."], "structure": {"cell": {"a": 8.073, "c": 8.209}, "sites": [["Ba", "8c", 0.2493, 0.2493, 0], ["Zr", "2a", 0, 0, 0.2525], ["Ti", "2a", 0, 0, 0.7505], ["Ti", "4b", 0, 0.5, 0.2376], ["O", "2a", 0, 0, -0.0004], ["O", "2a", 0, 0, 0.5147], ["O", "4b", 0, 0.5, 0.0163], ["O", "8d", 0.2496, 0, 0.7561], ["O", "8d", 0.2585, 0, 0.2594]], "relaxed_in": "r²SCAN", "starting_structure": "an ordered model of a disordered alloy, made by putting other elements into a structure from the Materials Project or the Crystallography Open Database and relaxing it with the learned potential PET-OMat"}, "values": {"binding_energy_from_the_valence_band_top_eV": 177.88, "counted_from": "the valence band's top"}, "ground_state": {"method": "r²SCAN", "program": "dft", "energy_above_hull_meV_per_atom": 7, "magnetic_order": "none"}, "notes_on_the_results": {"notes": ["The same calculation in plain r²SCAN gives 179.69 eV. Part of that difference is the core's own, and alike in all of the element's crystals."]}, "run_times": {"this_property": ["HSE06 single point (20 atoms, 16 k-points): 23 s on 16 vCPUs (AMD EPYC).", "r²SCAN DFPT permittivity and Born charges with their ground state (20 atoms, 4×4×4 k-mesh, further k-points of its own for the field's response): 17 s on 16 vCPUs (AMD EPYC).", "pydefect, image-charge correction: 1 s on 4 vCPUs (Intel Xeon).", "HSE06 ΔSCF core-level binding energy from a ground state and a spin-polarised core-hole run (80 atoms, 4 k-points): 12 min on 32 vCPUs (AMD EPYC).", "r²SCAN single point (20 atoms, 16 k-points): 12 s on 4 vCPUs (AMD EPYC).", "r²SCAN ΔSCF core-level binding energy from a ground state and a spin-polarised core-hole run (80 atoms, 4 k-points): 65 s on 16 vCPUs (AMD EPYC).", "Together these used 6.9 vCPU-hours."]}}